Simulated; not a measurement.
{"formula": "Li2PuF8", "space_group": "C2/m", "property": "effective masses", "method": {"name": "r²SCAN without spin–orbit coupling or phonons, as the bare bands' conductivity masses, averaged over each edge's carriers at 300 K", "program": "The DFT code and BoltzTraP2 26.3.1"}, "notes": ["A carrier's mass is the harmonic mean over directions.", "The distance to the next band is the least at one k-point, among the states within 0.1 eV of the edge.", "A density-of-states mass is that of one band with both spins which would hold as many carriers.", "The moments are held in their order, which a real crystal may have lost at 300 K. Another order, even of nearly the same energy, can halve or double a heavy mass.", "Values are capped at 50 mₑ. A heavier mass is only rough, and the interpolation's noise can make it far too light.", "In reality an actinide's 5f bands are much changed by spin–orbit coupling and by correlation, which are left out, so the figures for any edge that is made of them are only a rough guide.", "Coordinates of k are in the reciprocal axes of the conventional cell.", "The remaining notes are on the crystal's structure and ground state.", "A partly filled 5f shell has several states in r²SCAN, and a calculation can end in one that is up to 0.1 eV per atom above the lowest, with another gap and another ranking of the magnetic orders. An order of the 5f electrons can distort a crystal far more here than it really does: in our tests it strained a cubic one by 3.5%.", "r²SCAN puts the filled 5f levels of plutonium too high and the empty ones too low, so the real gap may be much wider than r²SCAN's, as it was by 1.5 to 2 eV in our tests of three dioxides.", "r²SCAN can choose the wrong magnetic order, or give one to a crystal that really has none."], "caution": "Some of these results are doubtful; see the notes after them.", "values": {"electron_mass_mₑ": 22, "electron_masses_by_direction_mₑ": {"along b": 8.4, "at 2° from a": "over 50", "at 2° from the normal to the ab plane": "over 50"}, "electron_density_of_states_mass_mₑ": 11, "effective_density_of_conduction_states_at_300_K_per_cm3": 9.2e+20, "conduction_bottom_at": "zone-boundary point k = (0, 0, 0.5)", "distance_to_the_next_conduction_band_of_its_spin_eV": 0.32, "distance_to_the_conduction_bottom_of_the_other_spin_eV": 1.4, "hole_mass_mₑ": 7.8, "hole_masses_by_direction_mₑ": {"at 12° from a": 4.8, "along b": 9.5, "at 12° from the normal to the ab plane": 14}, "hole_density_of_states_mass_mₑ": 4.6, "effective_density_of_valence_states_at_300_K_per_cm3": 2.5e+20, "valence_top_at": "zone-boundary point k = (0, 0, 0.5)", "distance_to_the_next_valence_band_of_its_spin_eV": 0.08, "distance_to_the_valence_top_of_the_other_spin_eV": 0.6}, "structure": {"cell": {"a": 10.274, "b": 5.279, "c": 5.245, "beta": 107.4}, "sites": [["Li", "4i", 0.2268, 0, 0.6339], ["Pu", "2a", 0, 0, 0], ["F", "8j", 0.1144, 0.2253, 0.8247], ["F", "8j", 0.1374, 0.2277, 0.3038]], "relaxed_in": "r²SCAN", "starting_structure": "a guess, made by putting other elements into a structure that a learned potential had relaxed, and scaling its cell"}, "ground_state": {"method": "r²SCAN", "program": "dft", "energy_above_hull_meV_per_atom": 85, "magnetic_order": "ferromagnetic", "kind_of_order_is_decided_in_this_method": false}, "notes_on_the_results": {"notes": ["Electrons, whose edge lies at the zone-boundary point k = (0, 0, 0.5): 8.44 mₑ along b, 84 at 2° from a and 220 at 2° from the normal to the ab plane, with a harmonic mean of 22.2. Their density-of-states mass, that of one band with both spins which would hold as many carriers as all their valleys do, is 11.0 mₑ. At the edge's own wavevector, the next band of its spin lies 0.49 eV higher. Among the states within 0.1 eV of the edge, that vertical distance falls to about 0.32 eV. The other spin's edge lies about 1.40 eV higher.", "HSE06 puts the conduction bottom at zone-boundary point k = (0.5, 0.5, 0), so the electrons' masses may differ from these.", "HSE06 puts the valence top at zone-boundary point k = (1, 0, 0), so the holes' masses may differ from these.", "The gap of these bands, 0.53 eV, is well under HSE06's, 2.69, so their edges may be other states than the real ones, or have other shapes.", "The remaining notes are on the crystal's structure and ground state.", "The crystal's relaxation began in space group I4/mmm with 11 atoms in the primitive cell, and didn't keep that symmetry.", "The ground state's moments on plutonium are the spins alone, without the orbital moments that spin–orbit coupling brings. The real moments on plutonium, and their order, may be quite different, or they may vanish.", "The magnetic order is undecided, since the lowest states are too close to rank with confidence.", "The gap depends on the order: in r²SCAN and on the same k-points, another state, with opposed spins and no net moment, has a gap that is 0.05 eV wider."], "on_the_method": {"known_error": "We have no test on magnets or on bands as narrow as its electrons' and holes', whose masses depend strongly on the functional, and whose real carriers often hop as small polarons."}}, "run_times": {"this_property": ["r²SCAN single point with band energies, 4 runs (11 atoms, 280 k-points, spin-polarised): from 40 s (bands at 112 k-points) to 73 s (bands at 320 k-points) on 16 vCPUs (Intel Xeon), summing to 3.5 min.", "BoltzTraP2, band interpolation and Boltzmann transport (11 atoms, 4 bands, 309 irreducible k-points): 8 s on 4 vCPUs (Intel Xeon).", "Together these used 57 vCPU-minutes."]}}